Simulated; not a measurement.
{"formula": "Ti2RhPdAl2", "space_group": "P-6m2", "property": "magnetic moments under pressure", "method": {"name": "r²SCAN, from cells of slightly less and more volume with the shape and atoms relaxed, at 0 K", "program": "dft", "known_error": "In our tests of r²SCAN on three strongly magnetic metals, the net moment's fall with pressure was within 12% of the measured one in two of them, but three times too small in YFe₂, and in 29 crystals whose d ln m/d ln V was 1 or more, another meta-GGA found no magnetic order in half, and typically differed by a factor of two in the rest."}, "caution": "The crystal's structure or ground state is in some doubt; see the notes after the results.", "structure": {"cell": {"a": 4.439, "c": 5.243}, "sites": [["Ti", "2g", 0, 0, 0.24], ["Rh", "1c", "1/3", "2/3", 0], ["Pd", "1f", "2/3", "1/3", 0.5], ["Al", "1d", "1/3", "2/3", 0.5], ["Al", "1e", "2/3", "1/3", 0]], "relaxed_in": "r²SCAN", "starting_structure": "a calculated one from the Open Quantum Materials Database"}, "values": {"log_moment_slope_with_log_volume": null, "hydrostatic_bulk_modulus_GPa": 144}, "ground_state": {"method": "r²SCAN", "program": "dft", "energy_above_hull_meV_per_atom": 41, "magnetic_order": "antiferromagnetic", "kind_of_order_is_decided_in_this_method": false}, "notes_on_the_results": {"notes": ["With 2% less and more volume (steps of 0.02 in ln V), and the shape and atoms relaxed, in the same magnetic order, the pressure changes by +3.01 and −2.73 GPa, which is a bulk modulus of 144 GPa. Each 1% of volume changes a by 0.22% and c by 0.57%.", "The moments are lost when squeezed, so no slope is given. From the squeezed cell to the stretched one, the integral of the spin density's size is 0.000, 0.099 and 0.131 μB per atom.", "The remaining notes are on the crystal's structure and ground state.", "The magnetic order is undecided, since the lowest states are too close to rank with confidence. Only some starts reach its moments, and DFT often gives such a metal moments that the real one lacks, so this one's may not be real."]}, "run_times": {"this_property": ["r²SCAN relaxation in a fixed cell, 9 runs (12 atoms, 605 k-points, spin-polarised, 3 steps): 17 to 64 s each on 16 vCPUs (AMD EPYC), summing to 6.2 min."]}}